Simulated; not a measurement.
{"formula": "Ir11Zn6B6", "space_group": "Pmmm", "property": "relaxed structure and formation energy", "method": {"name": "r²SCAN", "program": "our DFT code", "known_error": "On alloys and other crystals with few anions or none in our tests, it missed measured formation enthalpies by 0.05 eV per atom and volumes by 1.5% on average. Its competing phases and elements may have used any of our builds. Put on one zero, their energies agreed within 0.13 meV per atom in nine of ten, but about one magnetic run in fifty ended in another state."}, "notes": ["A learned potential took the relaxation's first steps, and DFT finished it. No distortion of lower symmetry was looked for, except any that an order of spins or orbitals brings, so the crystal may be unstable against one.", "The values with spin–orbit coupling rest on a further run, with no atom moved. All the others leave it out. In our tests on six compounds, our DFT code and VASP differed by 0.01 eV per atom on average in the coupling's effect on the formation energy.", "The hull is built from a list of measured and predicted phases of these elements, in the same method. Most of those were relaxed by a learned potential and then loosely by DFT, which in a few left the potential's cell as it was.", "In our tests the cohesive energies of 22 transition metals missed by 0.4 eV per atom on average, and a compound carries its elements' errors in proportion.", "The states at the Fermi level are averaged over about 0.1 eV.", "A label such as Ir1 counts that element's sites, in the structure's order.", "The formation energy is relative to fcc Ir, hcp Zn and α-rhombohedral B.", "Our list of phases has no other structure of this formula, so none was compared.", "The relaxed crystal is itself among the listed phases, one from the Materials Project."], "structure": {"cell": {"a": 2.868, "b": 8.595, "c": 11.345}, "sites": [["Ir", "1a", 0, 0, 0], ["Ir", "2r", 0, 0.5, 0.3186], ["Ir", "4u", 0, 0.1746, 0.3578], ["Ir", "4u", 0, 0.2891, 0.1238], ["Zn", "1d", 0.5, 0, 0.5], ["Zn", "1f", 0.5, 0.5, 0], ["Zn", "2p", 0.5, 0.3545, 0.5], ["Zn", "2s", 0.5, 0, 0.2098], ["B", "2o", 0.5, 0.1933, 0], ["B", "4v", 0.5, 0.3156, 0.2703]], "relaxed_in": "r²SCAN", "before_relaxation": {"source": "a calculated one from the Materials Project", "space_group": "Pmmm", "cell": {"a": 2.886, "b": 8.648, "c": 11.54}, "sites": [["Ir", "1a", 0, 0, 0], ["Ir", "2r", 0, 0.5, 0.3179], ["Ir", "4u", 0, 0.174, 0.3548], ["Ir", "4u", 0, 0.2892, 0.1231], ["Zn", "1d", 0.5, 0, 0.5], ["Zn", "1f", 0.5, 0.5, 0], ["Zn", "2p", 0.5, 0.3519, 0.5], ["Zn", "2s", 0.5, 0, 0.2058], ["B", "2o", 0.5, 0.1946, 0], ["B", "4v", 0.5, 0.3163, 0.2688]]}}, "values": {"formation_energy_eV_per_atom": -0.308, "energy_above_hull_meV_per_atom": 13, "cohesive_energy_eV_per_atom": 5.71, "band_gap_eV": 0.0, "states_at_fermi_level_per_eV_per_atom": 0.18, "unenhanced_sommerfeld_coefficient_mJ_per_K2_per_mol_of_atoms": 0.43, "density_g_per_cm3": 15.27, "volume_Å3_per_atom": 12.16, "magnetic_order": "none", "formation_energy_with_spin_orbit_eV_per_atom": -0.286, "band_gap_with_spin_orbit_eV": 0.0, "states_at_fermi_level_with_spin_orbit_per_eV_per_atom": 0.18, "dimensions_of_bonding": 3, "is_polar": false, "nearest_neighbours_Å": {"Ir–B": 2.12, "Zn–Zn": 2.5, "Ir–Zn": 2.63, "Zn–B": 2.63}, "neighbours": {"Ir1 and Ir2": "4 B at 2.19 to 2.21 Å, 4 Zn at 2.78 to 2.80 Å and 6 Ir at 2.83 to 2.87 Å", "Ir3": "2 B at 2.12 Å (85° apart), 6 Zn (2 at 2.63, 2 at 2.66 and 2 at 2.67 Å) and 5 Ir (2 at 2.83, 2 at 2.87 and 1 at 3.00 Å)", "Ir4": "4 B (2 at 2.17 and 2 at 2.21 Å), 4 Zn (2 at 2.71 and 2 at 3.03 Å) and 6 Ir at 2.81 to 2.87 Å", "Zn1": "8 Ir at 2.63 Å and 4 Zn (2 at 2.87 and 2 at 3.05 Å)", "Zn2": "2 B at 2.64 Å, 8 Ir at 2.71 Å and 2 Zn at 2.87 Å", "Zn3": "4 Zn (1 at 2.50, 2 at 2.87 and 1 at 3.05 Å), 2 B at 2.63 Å and 8 Ir (4 at 2.66 and 4 at 2.80 Å)", "Zn4": "10 Ir (4 at 2.67, 2 at 2.78 and 4 at 3.03 Å), 4 B (2 at 2.80 and 2 at 2.90 Å) and 2 Zn at 2.87 Å", "B1": "6 Ir (4 at 2.17 and 2 at 2.19 Å) and 3 Zn (1 at 2.64 and 2 at 2.90 Å)", "B2": "6 Ir (2 at 2.12 and 4 at 2.21 Å) and 2 Zn at 2.63 and 2.80 Å"}, "lowest_mixture_of_other_formulas": [{"formula": "Ir11Zn6B5", "space_group": "Pmm2", "share_of_atoms": 0.783, "formation_energy_eV_per_atom": -0.313, "structure_is_from": "the Materials Project"}, {"formula": "Ir2ZnB2", "space_group": "I4/mmm", "share_of_atoms": 0.198, "formation_energy_eV_per_atom": -0.353, "structure_is_from": "the Materials Project"}, {"formula": "Ir2Zn2B", "space_group": "Cmcm", "share_of_atoms": 0.02, "formation_energy_eV_per_atom": -0.334, "structure_is_from": "the Materials Project"}], "energy_above_that_mixture_meV_per_atom": 13}, "notes_on_the_results": {"notes": ["No lower state came from starting with parallel spins."]}, "run_times": {"relaxation_and_ground_state": ["The learned potential PET-MAD, first guess at the structure, which DFT may not use (23 atoms): 17 s on 4 vCPUs (AMD EPYC).", "Our DFT code, r²SCAN single point, 2 runs (23 atoms): 18 s (108 k-points, light settings) and 45 s (32 k-points, spin-polarised) on 4 vCPUs.", "Our DFT code, r²SCAN single point, 3 runs (23 atoms): from 21 s (108 k-points, spin-polarised, light settings) to 33 s (288 k-points) on 16 vCPUs (Intel Xeon), summing to 77 s.", "Our DFT code, r²SCAN relaxation, 2 runs (23 atoms): 16 s (162 k-points, 5 steps) and 19 s (288 k-points, 4 steps) on 16 vCPUs (AMD EPYC).", "Our DFT code, r²SCAN single point with band energies (23 atoms, 168 k-points, bands at 180 k-points): 56 s on 16 vCPUs (Intel Xeon).", "Our DFT code, r²SCAN single point with density of states (23 atoms, 72 k-points, 576-point k-mesh for the density of states): 34 s on 16 vCPUs (Intel Xeon).", "Our DFT code, r²SCAN+SOC single point with density of states (23 atoms, 72 k-points, 576-point k-mesh for the density of states): 50 s on 16 vCPUs (AMD EPYC).", "Together these used 73 vCPU-minutes."]}}